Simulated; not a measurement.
{"title": "On InF₃(01-12), one In atom takes 2 OiPr in exchange for the surface's halide", "sort": "ligand exchange", "process": "A model of a step in thermal atomic layer etching. Materials and reagents are varied systematically, so this pair needn't be a known or workable etch.", "surface": "InF₃(01-12). The reacting atom is one of the top In atoms, chosen for its low coordination. It starts with 6 F as neighbours, of which no F is terminal.", "notation": "Each energy is that of its equation's right side less the left, so it's negative where energy is released. What isn't in square brackets is a gas. OiPr is isopropoxide.", "series": [{"series": "On fluorides and fluorinated surfaces, a metal atom takes 2 OiPr in exchange for the surface's halide", "what_changes": "the surface", "here": "InF₃(01-12)"}, {"series": "On InF₃(01-12), one In atom takes 2 of an anionic ligand in exchange for the surface's halide", "what_changes": "the ligand", "here": "OiPr"}, {"series": "On InF₃(01-12), one In atom takes one OiPr after another", "what_changes": "their number", "here": 2}], "method": {"slab": "The slab was cut from the crystal, at r²SCAN+rVV10's lattice, as a stoichiometric and nonpolar one whose ending the learned potential PET-MAD chose. Both its sides were relaxed in r²SCAN+rVV10 before its lowest atoms were held. As it relaxed, the face rebuilt itself, so that its top octahedra share edges in pairs, and none has a terminal F. For this record DFT relaxed all but the 24 held atoms of the slab's 96 (In₂₄F₇₂), in a periodic cell of 11.46 by 11.74 Å at 61° (1.17 nm²) that is 30 Å high.", "dft": "Plane-wave PAW DFT in our DFT code, with a cutoff of 570 eV (around which the plane waves fade out), the Γ point alone, Gaussian smearing of 0.02 eV and a dipole correction. Each gas is one molecule in a box, at the same cutoff. Structures were converged on r²SCAN+rVV10's own forces, to 0.03 eV/Å unless a doubt says otherwise, by our optimiser, in which a learned potential only chooses the next point. Each energy is then a single point with a search for lower electronic states, magnetic ones included. The values in HSE06-D3(BJ), rev-vdW-DF2, RPBE and ωB97M-V are such single points on r²SCAN+rVV10's structures, and not those methods' own minima or saddles. RPBE has no dispersion term, so can put a state that dispersion binds, as it does a large adsorbed molecule, far too high.", "search": "Each changed surface was searched with the potential PET-MAD-S 1.6, learned from r²SCAN without spin, with D3(BJ) added, in 144 to 480 relaxations from random starts, short hot dynamics, ligands placed anew and hops of anions. Only forms in which every ligand is whole and bonded to the reacting atom, and no other metal atom has moved by over 1.6 Å, were counted. Those counts include a deeper search, from new starts and with more moves of anions, for the surface with 2 OiPr on its In atom and 2 F fewer and the surface without its In atom and 3 F. The vacancy was also searched without the limit on moves, which found nothing over 0.1 eV below the given form. More starts were then made from these states' forms and their relatives' (with other ligands, or more or fewer, on this slab or a like one), and most were first relaxed and ranked with a second learned potential. Such a start led DFT to the given form of [the surface without its In atom and 3 F]. This record's counts and times leave out that ranking, and the starts that weren't kept. Molecules' shapes and spins were searched with the learned potential OrbMol-v2. DFT relaxed the lowest one or few of each, and its own lowest is given. A lower form may exist.", "crystal": "The bulk crystal is InF₃ in the space group R-3c, relaxed in r²SCAN+rVV10, with a 5×5×5 mesh of k-points."}, "known_errors": ["This sort missed our check against the temperatures at which chlorosilanes and TiCl₄ begin to etch fluoride powders, which tests only an order. Over 17 cases, the energy of an atom's whole removal from one flat face in r²SCAN+rVV10 put 28 of 38 like pairs (74%) in the measured order, where the mark was 75% and chance gives 50%. Those cases rest on seven slabs, and no other ligand or sort of surface was tested.", "A search with twice the effort and another seed led DFT to a form of one of the changed surfaces over 0.1 eV lower in 11 of 46 repeated cases (by up to 1.33 eV). Those repeats were made without any deeper search. On halides, slabs with 1.5 to 2.1 times the atoms changed 12 cases' energies by 0.076 eV on average (2.1% of their mean size), and by at most 0.22. VASP, on the same structures and where it found the same total moments, changed 26 cases' energies by 0.035 eV on average (1.3% of their mean size), and by at most 0.18. A finer k-mesh changed 24 cases' energies by 0.007 eV on average (0.2% of their mean size), and by at most 0.08.", "With two or more ligands on the atom, one search alone can miss a far lower form. ", "Molecules and crystals passed our check of the changes between like cases, against measured or tabulated enthalpies, which include the vibrations that these energies lack. r²SCAN+rVV10's mean errors, with their shares of the enthalpies' mean size, were 0.17 eV (5%) for 19 sublimations of halides, 0.10 eV (9%) for 13 gaseous dimers and adducts, 0.31 eV (33%) for 9 gas reactions that each exchange two to four F for Cl (half of it from InF₃ alone) and 0.33 eV (35%) for 4 reactions that form gaseous acetylacetonates. In the first two groups its values mostly lie above the enthalpies. On r²SCAN+rVV10's structures the four shares were 4, 8, 50 and 52% in HSE06-D3(BJ); 11, 10, 39 and 46% in rev-vdW-DF2; 43, 42, 41 and 53% in RPBE; 4, 5, 35 and 24% in ωB97M-V.", "Energies are electronic ones, extrapolated to no smearing, with no zero-point, thermal or entropy terms and no spin–orbit coupling. They hold for this slab and coverage, and the slab's size wasn't varied for this case.", "These are differences between minima. No barrier was calculated, nor any decomposition of the ligands, and each gas is the one written molecule, though some would condense or form larger ones."], "values": [{"quantity": "energy to take up the last ligand from its acid", "definition": "[the surface with 1 OiPr on its In atom and 1 F fewer] + iPrOH → [the surface with 2 OiPr on its In atom and 2 F fewer] + HF", "eV": {"r²SCAN+rVV10": 0.26, "HSE06-D3(BJ)": 0.25, "rev-vdW-DF2": 0.28, "RPBE": 1.13, "ωB97M-V": 0.21}, "agreement": "The 4 methods with dispersion agree on the sign, and span 0.07 eV, or 27% of r²SCAN+rVV10's value. RPBE, without dispersion, has the same sign as r²SCAN+rVV10."}, {"quantity": "energy for the atom to leave with its ligands", "definition": "[the surface with 2 OiPr on its In atom and 2 F fewer] → [the surface without its In atom and 3 F] + InF(OiPr)₂", "eV": {"r²SCAN+rVV10": 5.1, "HSE06-D3(BJ)": 4.7, "rev-vdW-DF2": 4.05, "RPBE": 1.66, "ωB97M-V": 5.05}, "agreement": "The 4 methods with dispersion agree on the sign, and span 1.05 eV, or 21% of r²SCAN+rVV10's value. RPBE, without dispersion, has the same sign as r²SCAN+rVV10."}, {"quantity": "energy for the atom to leave as its plain halide", "definition": "[the starting surface] → [the surface without its In atom and 3 F] + InF₃", "eV": {"r²SCAN+rVV10": 4.86, "HSE06-D3(BJ)": 4.41, "rev-vdW-DF2": 3.85, "RPBE": 2.49, "ωB97M-V": 4.68}, "agreement": "The 4 methods with dispersion agree on the sign, and span 1.01 eV, or 21% of r²SCAN+rVV10's value. RPBE, without dispersion, has the same sign as r²SCAN+rVV10."}, {"quantity": "energy of the whole removal from this site", "definition": "[the starting surface] + 2 iPrOH → [the surface without its In atom and 3 F] + InF(OiPr)₂ + 2 HF", "eV": {"r²SCAN+rVV10": 5.27, "HSE06-D3(BJ)": 4.82, "rev-vdW-DF2": 4.21, "RPBE": 3.17, "ωB97M-V": 5.14}, "agreement": "The 4 methods with dispersion agree on the sign, and span 1.06 eV, or 20% of r²SCAN+rVV10's value. RPBE, without dispersion, has the same sign as r²SCAN+rVV10."}, {"quantity": "energy of the whole removal from the bulk crystal", "definition": "[one In atom's share of the bulk crystal] + 2 iPrOH → InF(OiPr)₂ + 2 HF", "eV": {"r²SCAN+rVV10": 4.08, "HSE06-D3(BJ)": 3.74, "rev-vdW-DF2": 3.3, "RPBE": 2.62, "ωB97M-V": 3.97}, "agreement": "The 4 methods with dispersion agree on the sign, and span 0.78 eV, or 19% of r²SCAN+rVV10's value. RPBE, without dispersion, has the same sign as r²SCAN+rVV10."}], "notes": ["In the search for the surface with 2 OiPr on its In atom and 2 F fewer, the learned potential met a form 0.33 eV below its own lowest, in which a ligand was no longer bonded to the reacting atom, and which DFT didn't calculate. That form was passed over, so the state may be metastable."], "states": {"about": "All of these are r²SCAN+rVV10's, unless a key names another method. An atom's number is its place in the cell, and a bonded neighbour is any atom within about 1.3 times the sum of the covalent radii. A slab's gap and edges are those of the whole thin slab at its k-points, surface states and underside included, so they aren't the material's own. Where a molecule has no bound empty level, its LUMO is a state of its box. The dipole is the whole cell's, and is positive where its positive end is on top. Numbers differ from state to state. Positions are those of the reacting atom, its ligands and their bonded neighbours, or of the atoms around a vacancy, with the vacuum along +z.", "each": [{"state": "the starting surface", "formula": "In₂₄F₇₂", "bonded_neighbours_Å": {"In22": "F41 2.08, F42 2.08, F74 2.09, F86 2.09, F88 2.10, F91 2.13"}, "bonds_that_tie_it_to_the_surface_Å": {"In22": [2.08, 2.08, 2.09, 2.09, 2.1, 2.13]}, "bader_charges_e": {"In22": 2.23}, "gap_eV": {"r²SCAN+rVV10": 4.75, "HSE06-D3(BJ)": 6.19}, "band_edges_from_the_vacuum_eV": {"r²SCAN+rVV10": {"highest_filled": -9.62, "lowest_empty": -4.87}, "HSE06-D3(BJ)": {"highest_filled": -10.73, "lowest_empty": -4.55}}, "dipole_e_Å": -0.01, "positions_Å": "In22 2.01 -0.08 14.93; F41 0.46 1.10 15.64; F42 1.37 0.62 13.08; F74 3.32 1.38 15.64; F86 3.42 -1.03 13.72; F88 0.45 -1.48 14.90; F91 3.22 -1.28 16.20"}, {"state": "the surface with 1 OiPr on its In atom and 1 F fewer", "formula": "In₂₄C₃H₇OF₇₁", "other_starts_relaxed_by_dft_lie_higher_by_eV": [0.13, 0.13], "bonded_neighbours_Å": {"In22": "F42 2.08, F41 2.09, F85 2.10, F73 2.11, F87 2.12, O96 2.12"}, "bonds_that_tie_it_to_the_surface_Å": {"In22": [2.08, 2.09, 2.1, 2.11, 2.12]}, "ligands'_bonds_to_metal_atoms_Å": ["OiPr: O96–In22 2.12, O96–In24 2.12"], "rise_from_its_starting_place_Å": 0.02, "bader_charges_e": {"In22": 2.19, "O96": -1.18, "sum over the ligands": -0.57}, "gap_eV": {"r²SCAN+rVV10": 2.96, "HSE06-D3(BJ)": 4.13}, "dipole_e_Å": 0.41}, {"state": "the surface with 2 OiPr on its In atom and 2 F fewer", "formula": "In₂₄C₆H₁₄O₂F₇₀", "other_starts_relaxed_by_dft_lie_higher_by_eV": [0.03, 0.08], "bonded_neighbours_Å": {"In22": "F84 2.09, F42 2.10, F41 2.10, F86 2.15, O106 2.16, O95 2.16"}, "bonds_that_tie_it_to_the_surface_Å": {"In22": [2.09, 2.1, 2.1, 2.15]}, "ligands'_bonds_to_metal_atoms_Å": ["OiPr: O95–In22 2.16, O95–In24 2.16", "OiPr: O106–In20 2.08, O106–In22 2.16"], "rise_from_its_starting_place_Å": 0.11, "bader_charges_e": {"In22": 2.15, "O95": -1.17, "O106": -1.17, "sum over the ligands": -1.16}, "gap_eV": {"r²SCAN+rVV10": 2.91, "HSE06-D3(BJ)": 4.07}, "band_edges_from_the_vacuum_eV": {"r²SCAN+rVV10": {"highest_filled": -6.82, "lowest_empty": -3.91}, "HSE06-D3(BJ)": {"highest_filled": -7.67, "lowest_empty": -3.6}}, "dipole_e_Å": 0.58, "positions_Å": "In20 4.82 2.53 14.92; In22 2.05 -0.03 15.04; In24 4.34 -2.47 14.95; F41 0.44 1.13 15.73; F42 1.37 0.59 13.16; F84 3.58 -0.85 13.87; F86 0.42 -1.44 14.94; O95 3.06 -1.43 16.34; C96 2.38 -2.17 17.39; C97 1.57 -1.24 18.25; C98 3.42 -2.93 18.19; H99 1.70 -2.88 16.91; H100 0.87 -0.64 17.66; H101 2.21 -0.58 18.84; H102 0.96 -1.83 18.95; H103 4.11 -2.23 18.68; H104 4.00 -3.61 17.56; H105 2.94 -3.53 18.96; O106 3.31 1.49 15.90; C107 3.22 1.69 17.34; C108 4.42 1.07 18.04; C109 3.08 3.17 17.67; H110 2.30 1.19 17.65; H111 5.32 1.65 17.83; H112 4.26 1.08 19.12; H113 4.57 0.05 17.71; H114 2.17 3.58 17.25; H115 3.03 3.29 18.76; H116 3.95 3.74 17.33"}, {"state": "iPrOH", "formula": "C₃H₈O", "bonded_neighbours_Å": {"H1": "O2 0.96"}, "bader_charges_e": {"H1": 0.55, "O2": -1.11}}, {"state": "HF", "formula": "HF", "bonded_neighbours_Å": {"H1": "F2 0.92"}, "bader_charges_e": {"H1": 0.72, "F2": -0.72}}, {"state": "the surface without its In atom and 3 F", "formula": "In₂₃F₆₉", "other_starts_relaxed_by_dft_lie_higher_by_eV": [0.22, 0.49, 0.71, 0.75], "bonded_neighbours_Å": {"F41": "In21 2.05, In8 2.10", "In21": "F40 1.93, F34 2.05, F41 2.05, F81 2.09, F69 2.09", "F40": "In21 1.93", "F84": "In9 2.07, In23 2.17", "F72": "In20 2.10, In17 2.14", "In23": "F59 2.07, F75 2.09, F68 2.10, F87 2.10, F74 2.15, F84 2.17", "F87": "In23 2.10, In9 2.14", "In9": "F84 2.07, F77 2.09, F82 2.10, F88 2.10, F43 2.10, F87 2.14"}, "gap_eV": {"r²SCAN+rVV10": 3.93, "HSE06-D3(BJ)": 5.39}, "dipole_e_Å": -0.36, "positions_Å": "In9 -5.19 -0.58 14.92; In21 -0.12 1.24 14.42; In23 -7.16 -3.26 14.96; F40 -0.06 1.31 16.34; F41 1.30 0.51 13.12; F72 3.00 3.24 15.85; F84 -6.94 -1.30 14.07; F87 -6.02 -2.05 16.24"}, {"state": "InF(OiPr)₂", "formula": "InC₆H₁₄O₂F", "other_starts_relaxed_by_dft_lie_higher_by_eV": [0.0], "bonded_neighbours_Å": {"In1": "O14 1.97, O3 1.97, F2 1.97"}, "bader_charges_e": {"In1": 1.84, "F2": -0.74, "O3": -1.12, "O14": -1.12}, "homo_lumo_gap_eV": {"r²SCAN+rVV10": 3.92, "HSE06-D3(BJ)": 5.06}, "positions_Å": "In1 9.86 9.45 8.94; F2 8.44 10.80 8.75; O3 9.40 7.55 8.67; C4 8.05 7.21 8.39; C5 7.60 7.81 7.07; C6 7.13 7.61 9.53; H7 8.06 6.12 8.30; H8 7.56 8.91 7.14; H9 8.29 7.53 6.27; H10 6.60 7.47 6.79; H11 7.09 8.70 9.62; H12 6.11 7.25 9.37; H13 7.50 7.19 10.47; O14 11.66 10.16 9.31; C15 11.81 11.53 9.70; C16 13.29 11.73 9.99; C17 10.95 11.84 10.91; H18 11.51 12.18 8.88; H19 13.88 11.47 9.12; H20 13.59 11.08 10.82; H21 13.49 12.76 10.26; H22 11.20 11.17 11.74; H23 9.88 11.73 10.67; H24 11.09 12.87 11.25"}, {"state": "InF₃", "formula": "InF₃", "bonded_neighbours_Å": {"In1": "F4 1.92, F3 1.92, F2 1.92"}, "bader_charges_e": {"In1": 2.05, "F4": -0.68}}]}, "run_times": ["r²SCAN+rVV10 relaxation in our DFT code, with the learned potential PET-MAD choosing the steps, 17 runs (92 to 116 atoms): 27 to 267 s each on 16 vCPUs (AMD EPYC, AMD EPYC 9755, Intel Xeon).", "r²SCAN+rVV10 single point in our DFT code, with a search for lower electronic states, 17 runs (92 to 116 atoms): 34 to 182 s each on 16 vCPUs (AMD EPYC, AMD EPYC 9755, Intel Xeon, Intel Xeon 6975P-C, Intel Xeon Platinum 8488C).", "search for low forms with the learned potential PET-MAD and D3(BJ), 7 runs (92 to 116 atoms): 1,226 to 2,732 s each on 16 vCPUs (AMD EPYC).", "search for low forms with the learned potential PET-MAD and D3(BJ) (96 atoms): 1,426 s on 32 vCPUs (AMD EPYC).", "rev-vdW-DF2 single point in our DFT code, with a search for lower electronic states, 5 runs (92 to 116 atoms): 29 to 127 s each on 16 vCPUs (AMD EPYC, AMD EPYC 9755, Intel Xeon).", "RPBE single point in our DFT code, with a search for lower electronic states, 5 runs (92 to 116 atoms): 19 to 159 s each on 16 vCPUs (AMD EPYC, AMD EPYC 9755, Intel Xeon).", "HSE06-D3(BJ) single point in our DFT code, with a search for lower electronic states, 2 runs (92 to 96 atoms): 15 s each on one H200.", "ωB97M-V single point in our DFT code, with a search for lower electronic states, 2 runs (92 to 96 atoms): 20 to 52 s each on one H200.", "HSE06-D3(BJ) single point in our DFT code, with a search for lower electronic states, 2 runs (92 to 106 atoms): 12 to 17 s each on one H100.", "ωB97M-V single point in our DFT code, with a search for lower electronic states, 2 runs (92 to 106 atoms): 25 to 31 s each on one H100.", "HSE06-D3(BJ) single point in our DFT code, with a search for lower electronic states (116 atoms): 470 s on 16 vCPUs (Intel Xeon).", "ωB97M-V single point in our DFT code, with a search for lower electronic states (116 atoms): 2,395 s on 16 vCPUs (Intel Xeon).", "search for a molecule's low forms with the learned potential OrbMol-v2, 4 runs (2 to 24 atoms): 16 to 82 s each on 8 vCPUs (AMD EPYC).", "r²SCAN+rVV10 relaxation of a molecule in our DFT code, with the learned potential OrbMol-v2 choosing the steps, 5 runs (2 to 24 atoms): 12 to 267 s each on 16 vCPUs (AMD EPYC, Intel Xeon).", "r²SCAN+rVV10 single point of a molecule in our DFT code, with a search for lower electronic states, 3 runs (2 to 12 atoms): 32 to 40 s each on 8 vCPUs (AMD EPYC).", "rev-vdW-DF2 single point of a molecule in our DFT code, with a search for lower electronic states, 3 runs (2 to 12 atoms): 18 to 24 s each on 8 vCPUs (AMD EPYC).", "RPBE single point of a molecule in our DFT code, with a search for lower electronic states, 3 runs (2 to 12 atoms): 9 to 14 s each on 8 vCPUs (AMD EPYC).", "HSE06-D3(BJ) single point of a molecule in our DFT code, with a search for lower electronic states, 3 runs (2 to 12 atoms): 19 to 32 s each on 8 vCPUs (AMD EPYC).", "a run of our DFT code that needed more memory (12 atoms): 41 s on 8 vCPUs (AMD EPYC).", "ωB97M-V single point of a molecule in our DFT code, with a search for lower electronic states (12 atoms): 16 s on one H200.", "ωB97M-V single point of a molecule in our DFT code, with a search for lower electronic states, 2 runs (2 to 4 atoms): 58 to 66 s each on 8 vCPUs (AMD EPYC).", "r²SCAN+rVV10 single point of a molecule in our DFT code, with a search for lower electronic states, 2 runs (24 atoms): 70 to 133 s each on 16 vCPUs (AMD EPYC 9755, Intel Xeon).", "rev-vdW-DF2 single point of a molecule in our DFT code, with a search for lower electronic states (24 atoms): 77 s on 16 vCPUs (Intel Xeon).", "RPBE single point of a molecule in our DFT code, with a search for lower electronic states (24 atoms): 28 s on 16 vCPUs (Intel Xeon).", "HSE06-D3(BJ) single point of a molecule in our DFT code, with a search for lower electronic states (24 atoms): 14 s on one H100.", "ωB97M-V single point of a molecule in our DFT code, with a search for lower electronic states (24 atoms): 32 s on one H100.", "r²SCAN+rVV10 single point of the bulk crystal in our DFT code, with a search for lower electronic states (8 atoms): 4 s on 16 vCPUs (AMD EPYC).", "rev-vdW-DF2 single point of the bulk crystal in our DFT code, with a search for lower electronic states (8 atoms): 5 s on 16 vCPUs (AMD EPYC).", "RPBE single point of the bulk crystal in our DFT code, with a search for lower electronic states (8 atoms): 4 s on 16 vCPUs (AMD EPYC).", "HSE06-D3(BJ) single point of the bulk crystal in our DFT code, with a search for lower electronic states (8 atoms): 83 s on 16 vCPUs (AMD EPYC).", "ωB97M-V single point of the bulk crystal in our DFT code, with a search for lower electronic states (8 atoms): 22 s on one H200."]}